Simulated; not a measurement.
{"formula": "Co3GeSi2", "space_group": "P6/mmm", "property": "electron–phonon coupling and superconductivity", "method": {"name": "An attempt at harmonic phonons and their coupling to the electrons by linear response in r²SCAN, without spin–orbit coupling", "program": "dft", "known_error": "In our tests, several metals that have been made had an imaginary phonon in PBEsol, and of the 48 that didn't, three had one in r²SCAN."}, "notes": ["The remaining notes are on the crystal's structure and ground state.", "r²SCAN puts the magnetic metals Cr, Fe and Co too low in energy beside many of their compounds, so one that has been made can seem unstable, most of all where that element is among its competing phases."], "structure": {"cell": {"a": 4.863, "c": 3.689}, "sites": [["Co", "3f", 0.5, 0, 0], ["Ge", "1a", 0, 0, 0], ["Si", "2d", "1/3", "2/3", 0.5]], "relaxed_in": "r²SCAN", "starting_structure": "a calculated one from the Alexandria database"}, "values": {"electron_phonon_coupling_lambda": null, "superconducting_temperature_K": null}, "ground_state": {"method": "r²SCAN", "program": "dft", "energy_above_hull_meV_per_atom": 99, "magnetic_order": "none"}, "notes_on_the_results": {"notes": ["No value is given. In r²SCAN it has an imaginary harmonic phonon, of 16.0i meV at Γ. The crystal may distort, or be held by its atoms' own motion, or the functional may be wrong. In that phonon, Co has 100% of the atoms' mean square displacement. That displacement is 100% in the plane of a and b. Of the mean square motion between Co and its nearest neighbours (Co, Ge and Si), 11% is along the bonds and the rest across them."]}, "run_times": {"this_property": ["r²SCAN single point, 2 runs (6 atoms): 8 s (150 k-points) and 13 s (1,400 k-points) on 4 vCPUs (Intel Xeon).", "r²SCAN relaxation (6 atoms, 640 k-points, 4 steps): 13 s on 4 vCPUs (Intel Xeon).", "r²SCAN DFPT electron–phonon coupling with its ground state, Boltzmann resistivity and Eliashberg equations, stopped early after an imaginary phonon (6 atoms, 9×9×9 k-mesh, 3×3×3 q-mesh): 49 s on 60 vCPUs (AMD EPYC).", "Together these used 51 vCPU-minutes."]}}